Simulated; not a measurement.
{"formula": "AlAsO4", "space_group": "P3_121", "property": "Raman spectrum", "method": {"name": "harmonic modes at Γ, from force constants, Born charges and Raman tensors by perturbation theory in r²SCAN, with Placzek's formula for a powder's areas at 532 nm and 300 K, off resonance", "program": "The DFT code, with our own scripts for the modes, their symmetries and their areas", "known_error": "In our tests on 40 insulators, half of 110 measured Raman lines were met within 1.4%, and nine in ten within 7%; the line of largest area was the one that is measured strongest in 8 of 10 crystals (whose spectra we took from memory), and no efficiency was set against a measured one."}, "notes": ["Strongest means of largest area. Widths aren't calculated, and a narrow line may stand taller.", "Only a few kinds of bond are examined in naming a mode's motion, so it may also stretch others.", "Stability away from Γ wasn't calculated.", "The remaining notes are on the crystal's structure and ground state.", "The gap in r²SCAN is typically 20 to 30% too narrow, by our tests."], "structure": {"cell": {"a": 5.039, "c": 11.272}, "sites": [["Al", "3a", 0.458, 0, "1/3"], ["As", "3b", 0.456, 0, "5/6"], ["O", "6c", 0.1094, 0.7024, 0.2807], ["O", "6c", 0.1185, 0.7143, 0.7864]], "relaxed_in": "r²SCAN", "starting_structure": "a measured one from the Crystallography Open Database"}, "values": {"lines_allowed_by_symmetry": 25, "strongest_line_cm-1": 416, "strongest_line_percent_of_area": 38, "strongest_line_efficiency_1e-9_per_cm_per_sr": 95, "total_efficiency_1e-9_per_cm_per_sr": 250, "lines": [{"frequency_cm-1": 98, "symmetry": "E", "area_percent_of_strongest": 2, "kinetic_energy_and_motion": "O 49%, As 43%"}, {"frequency_cm-1": 124, "symmetry": "E", "area_percent_of_strongest": 9, "kinetic_energy_and_motion": "O 80%"}, {"frequency_cm-1": 135, "symmetry": "A1", "area_percent_of_strongest": 4, "kinetic_energy_and_motion": "As 53%, O 47%"}, {"frequency_cm-1": 137, "symmetry": "E", "area_percent_of_strongest": "<1", "kinetic_energy_and_motion": "O 59%, As 33%"}, {"frequency_cm-1": 195, "symmetry": "E", "area_percent_of_strongest": 3, "kinetic_energy_and_motion": "O 84%"}, {"frequency_cm-1": 224, "symmetry": "A1", "area_percent_of_strongest": 29, "kinetic_energy_and_motion": "O 62%, Al 30%"}, {"frequency_cm-1": 253, "symmetry": "E", "area_percent_of_strongest": 2, "kinetic_energy_and_motion": "O 85%"}, {"frequency_cm-1": 273, "symmetry": "A1", "area_percent_of_strongest": 3, "kinetic_energy_and_motion": "O 79%, Al 17%"}, {"frequency_cm-1": 305, "symmetry": "E", "area_percent_of_strongest": 4, "kinetic_energy_and_motion": "O 58%, As 21%, Al 21%"}, {"frequency_cm-1": 336, "symmetry": "E", "area_percent_of_strongest": 9, "kinetic_energy_and_motion": "O 66%, Al 25%"}, {"frequency_cm-1": 341, "symmetry": "A1", "area_percent_of_strongest": 10, "kinetic_energy_and_motion": "O 89%"}, {"frequency_cm-1": 363, "symmetry": "E", "area_percent_of_strongest": 2, "kinetic_energy_and_motion": "O 81%"}, {"frequency_cm-1": 385, "symmetry": "E", "area_percent_of_strongest": 8, "kinetic_energy_and_motion": "O 71%, Al 21%"}, {"frequency_cm-1": 416, "symmetry": "A1", "area_percent_of_strongest": 100, "kinetic_energy_and_motion": "O 95%"}, {"frequency_cm-1": 448, "symmetry": "E", "area_percent_of_strongest": 2, "kinetic_energy_and_motion": "O 63%, As 27%"}, {"frequency_cm-1": 571, "symmetry": "E", "area_percent_of_strongest": 3, "kinetic_energy_and_motion": "Al 54%, O 35%"}, {"frequency_cm-1": 611, "symmetry": "A1", "area_percent_of_strongest": "<1", "kinetic_energy_and_motion": "O 42%, Al 40%, As 18%"}, {"frequency_cm-1": 615, "symmetry": "E", "area_percent_of_strongest": 2, "kinetic_energy_and_motion": "O 43%, Al 42%, As 15%"}, {"frequency_cm-1": 631, "symmetry": "E", "area_percent_of_strongest": 2, "kinetic_energy_and_motion": "O 44%, Al 41%, As 16%"}, {"frequency_cm-1": 918, "symmetry": "E", "area_percent_of_strongest": 3, "kinetic_energy_and_motion": "O 85%; stretches As–O and Al–O"}, {"frequency_cm-1": 928, "symmetry": "E", "area_percent_of_strongest": 5, "kinetic_energy_and_motion": "O 85%; stretches As–O and Al–O"}, {"frequency_cm-1": 932, "symmetry": "A1", "area_percent_of_strongest": 3, "kinetic_energy_and_motion": "O 86%; stretches As–O and Al–O"}, {"frequency_cm-1": 978, "symmetry": "A1", "area_percent_of_strongest": 51, "kinetic_energy_and_motion": "O 100%; stretches As–O and Al–O"}, {"frequency_cm-1": 994, "symmetry": "E", "area_percent_of_strongest": 3, "kinetic_energy_and_motion": "O 92%; stretches As–O"}, {"frequency_cm-1": 1028, "symmetry": "E", "area_percent_of_strongest": 4, "kinetic_energy_and_motion": "O 81%; stretches As–O and Al–O"}], "optical_modes_by_where_symmetry_allows_them": {"Raman": "8A1", "infrared": "9A2", "Raman and infrared": "17E"}, "mean_electronic_permittivity": 2.56}, "ground_state": {"method": "r²SCAN", "program": "dft", "energy_above_hull_meV_per_atom": 0, "magnetic_order": "none"}, "notes_on_the_results": {"notes": ["In the vibration at 416 cm⁻¹, with the largest move of an atom taken as 0.1 Å, the first-order changes of length include +0.02 to +0.03 Å for As–O (1.67 to 1.68 Å long) and +0.04 to +0.05 Å for Al–O (1.75 Å long).", "Polar modes are given at their transverse frequencies, with only the Raman area that is scattered within about 15 cm⁻¹ of those. Their longitudinal and oblique waves scatter at other frequencies, up to 1043 cm⁻¹, and are left out of the lines, the total and the shares."]}, "run_times": {"this_property": ["r²SCAN DFPT Γ-point phonons, permittivity and Born charges with their ground state (18 atoms, 50 k-points, further k-points of its own for the field's response): 33 s on 16 vCPUs (AMD EPYC).", "r²SCAN DFPT Raman tensors and χ⁽²⁾ with their ground state (18 atoms, 18 k-points, 50-point k-mesh for the density and further k-points of its own for the field's response): 36 s on 16 vCPUs (AMD EPYC).", "Together these used 18 vCPU-minutes."]}}